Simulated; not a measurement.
{"film": "amorphous Ga–Zn oxide (Ga:Zn = 1:1)", "defect": "an oxygen vacancy", "method": "Plane-wave PAW DFT in VASP 6.6.1, with the potentials In_d, Ga_d_GW, Zn, O and H, at 450 eV, in a periodic amorphous cell of about 72 metal atoms, made self-consistent at the one k-point (¼, ¼, ¼). Each run begins with a rough one in PBEsol, which in a charged cell gives a BRMIX warning, as it starts from neutral atoms. Every run is a single point at a structure that r²SCAN relaxed in our DFT code, in a cell that a learned potential had quenched. A defect's structure is a minimum from a search about one site. It needn't be the lowest there, nor its charge the stable one. The cell has one defect for about 100 O, and a uniform background cancels any charge. Its O are matched to the perfect film's by the least movement, which also names any vacant site, and a distance from the defect is from the nearest of that site and its H. r²SCAN and LAK are meta-GGAs, and HSE06 is a screened hybrid. A quadrupole coupling, as NMR sees it, is C_Q = eQV_zz/h, where V_zz is the largest principal value in size of the electric field gradient at the nucleus, with the atoms at rest and no spin. η is that tensor's asymmetry, from 0 to 1, and near 1 the sign of C_Q means little. Q is 2.85783 for ²H, −25.58 for ¹⁷O, 772 for ¹¹⁵In, 107 for ⁷¹Ga and 122 for ⁶⁷Zn, in mb (Pyykkö, Mol. Phys. 116, 1328, 2018), the last good to 8%. The cores are frozen, so their polarisation is left out. The atoms described are any H, any hydroxyl's O, the nearest metal to any H on metal and, where electrons are trapped, the nearby metal or pair of metals whose spheres gain most s electrons in r²SCAN. Beside an H, those must also match the metals that hold the electrons in our DFT code. If that leaves no O or no metal, the most changed one is added, which is that within 4 Å whose 1s level the defect moves most, up or down. In, Ga and Zn count as bonded to O within 2.65, 2.35 and 2.5 Å, and to H within 2.45, 2.2 and 2.25, and H to O within 1.3.", "film's_making": "The film is modelled by 8 cubic, periodic and stoichiometric cells of 162 atoms, with no surface and no hydrogen of their own. A learned potential cooled each from a melt, at 10 K/ps from 1,900 to 700 K, at no pressure. r²SCAN relaxed the cells to zero pressure, though a cube keeps a shear stress of about 1 GPa, and aged them: it put a vacancy (neutral, and +2) or a proton at each O, or a hydride beside each metal atom, relaxed, undid that and relaxed again, and kept any form that was over 0.04 eV lower with no O–O or metal–metal bond. A wider search can still find lower ones. A sputtered or ALD film isn't made so, and its structure may differ.", "known_errors": "Against PySCF's r²SCAN with all electrons in 11 small molecules, the gradients at In, Ga and Zn were on average 10 to 12% too small with the usual potentials, and 2 to 4% with semicore ones, which free the next s and p shells. With either they were about 4% too small at O, and 3% too large at H. In four cells of amorphous InGaZnO₄, semicore potentials raised In's by 10%, Ga's by 9% and Zn's by 4%. No value here is corrected for that. In five defects' cells with the usual potentials, a cutoff of 600 eV or four k-points moved an element's in r²SCAN by under 1% on average. No larger cell was tried, and no second code has repeated a film.", "lab_check": "Against seven measured couplings of Zn, Ga and O in crystalline oxides and hydroxides, r²SCAN's median miss was 20%, which misses our bar of 15%, LAK's 20% and HSE06's 18%. r²SCAN's were 20 to 26% too small at three Ga, 43% at the one Zn, and up to 17% too large at three O. With semicore potentials, which we tried afterwards, its median miss was 18%. We found none at In or H, or in a film.", "series": "Quadrupole couplings: oxygen vacancies in amorphous Ga–Zn oxide (Ga:Zn = 1:1)", "cell": {"name": "cell 1, site 138", "atoms_with_no_defect": "Ga36 Zn36 O90", "side_Å": 12.61, "film's_density_g/cm³": 5.17}, "charge": "+2", "metals_about_the_vacant_site_in_the_perfect_film": "Ga2Zn2", "atoms_within_4_Å_of_the_defect_or_described_below,_by_their_numbers_in_this_cell,_xyz_in_Å": "the vacant site: 0.00 0.00 0.00; Ga 13: -2.08 0.57 1.30; Zn 65: 0.43 -1.24 2.26; O 123: 1.88 1.93 0.03; O 117: -2.91 0.07 -0.13; O 136: -1.36 -0.56 2.53; Zn 39: 2.91 0.21 0.66; O 74: -1.21 -2.71 -0.59; Zn 63: -0.65 -1.99 -2.24; Ga 23: 1.01 2.48 -1.48; O 99: 2.00 -0.14 2.41; O 100: -1.49 2.21 1.65; O 87: -0.79 2.58 -1.62; O 135: 1.01 -2.93 1.56; O 98: 3.34 -0.45 -1.30; O 114: -1.15 -0.57 -3.38; O 126: 1.17 1.50 -3.16; Zn 70: -1.73 3.28 -0.07", "nuclei": [{"nucleus": "¹⁷O of atom 136", "is": "the most changed O within 4 Å", "neighbours_(and_how_many_O_each_metal_has)": "Ga at 1.82 Å (3 O), Ga at 1.89 Å (4 O), Zn at 1.93 Å (3 O)", "from_the_defect_Å": 2.92, "in_the_perfect_film": "Ga at 1.84 Å (4 O), Ga at 1.85 Å (4 O), Zn at 1.98 Å (4 O)", "moved_from_there_Å": 0.11, "in_the_perfect_film_in_r²SCAN": {"C_Q_MHz": 5.73, "η": 0.52}, "C_Q_MHz": {"r²SCAN": 6.68, "LAK": 6.29, "HSE06": 6.87}, "η": {"r²SCAN": 0.13, "LAK": 0.15, "HSE06": 0.1}}, {"nucleus": "⁶⁷Zn of atom 63", "is": "the most changed metal within 4 Å", "neighbours": "O at 1.88, 1.89 and 1.96 Å; nearest metal Ga at 2.89 Å", "from_the_defect_Å": 3.06, "in_the_perfect_film": "O at 1.92, 1.96, 2.00 and 2.16 Å; nearest metal Ga at 2.84 Å", "moved_from_there_Å": 1.41, "in_the_perfect_film_in_r²SCAN": {"C_Q_MHz": 26.1, "η": 0.43}, "C_Q_MHz": {"r²SCAN": 49.2, "LAK": 49.7, "HSE06": 49.7}, "η": {"r²SCAN": 0.48, "LAK": 0.47, "HSE06": 0.54}}], "other_atoms_within_4_Å": {"columns": "the atom (and its neighbours), its distance from the defect in Å, C_Q in MHz in the perfect film in r²SCAN, the same here in r²SCAN, LAK and HSE06, and η here in r²SCAN", "rows": ["Ga 13 (3 O, was 4 O) 2.52 24.6 61.3 61.3 63.9 0.46", "Zn 65 (3 O, was 4 O) 2.62 29.2 51.9 52.8 52.2 0.04", "O 123 (Ga2Zn) 2.69 6.08 6.03 5.64 6.24 0.51", "O 117 (Ga2, was Ga2Zn) 2.91 4.68 -5.19 -4.83 -5.39 0.66", "Zn 39 (5 O) 2.99 15.8 -14.6 -15.0 -15.3 0.87", "O 74 (GaZn2) 3.03 5.72 5.28 4.97 5.40 0.23", "Ga 23 (4 O) 3.06 -19.9 -24.2 -24.2 -25.2 0.15", "O 99 (Zn4) 3.13 1.50 1.98 1.90 2.01 0.29", "O 100 (Ga2Zn) 3.14 4.98 4.78 4.35 5.01 0.57", "O 87 (GaZn2) 3.14 -4.60 3.96 3.72 4.06 0.40", "O 135 (GaZn3) 3.47 -1.87 2.07 2.09 2.12 0.21", "O 98 (Ga2Zn2) 3.61 -3.47 -3.28 -3.07 -3.40 0.51", "O 114 (Ga2Zn) 3.62 6.06 6.88 6.43 7.07 0.48", "O 126 (Ga3Zn, was Ga2Zn) 3.69 -5.19 -4.35 -4.14 -4.52 0.27", "Zn 70 (4 O) 3.71 -18.1 -16.4 -16.5 -17.0 0.53"]}, "run_times": ["r²SCAN ground state, with core levels and field gradients, in VASP, 2 runs (161 to 162 atoms): 490 to 800 s each on 16 vCPUs (AMD EPYC).", "LAK ground state, with core levels and field gradients, in VASP (161 atoms): 599 s on 16 vCPUs (AMD EPYC).", "HSE06 ground state, with core levels and field gradients, in VASP (161 atoms): 2,574 s on 16 vCPUs (Intel Xeon)."]}